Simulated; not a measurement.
{"formula": "Ba8PtP2", "space_group": "C2/m", "property": "plasma frequency and Fermi velocity", "method": {"name": "r²SCAN", "program": "The DFT code and BoltzTraP2 26.3.1", "known_error": "In our tests on 28 metals, its plasma frequencies missed the measured ones by 13% in the median and were mostly too high, most of all in the magnets Fe and FeSn, at 1.7 and 2.6 times the measured."}, "notes": ["BoltzTraP2 interpolated the bands from 868 irreducible k-points. The sums over the Fermi surface are at 300 K, without spin–orbit coupling. The plasma frequency is Drude's, unscreened. All electrons are taken to have one mean free path λ, which isn't calculated. Correlations that make electrons heavier are left out.", "These are the figures of the magnetic order that is given, and can change much with that order.", "The remaining notes are on the crystal's structure and ground state.", "r²SCAN can give a metal moments that are too large, or that the real one lacks, and can choose the wrong order."], "caution": "The crystal's structure or ground state is in some doubt; see the notes after the results.", "values": {"plasma_frequency_eV": 0.81, "rms_fermi_velocity_1e5_m_per_s": 1.68, "resistivity_times_mean_free_path_1e-16_ohm_m2": 137, "lowest_plasma_frequency_eV": 0.68, "highest_plasma_frequency_eV": 0.96, "resistivity_times_mean_free_path_along_best_axis_1e-16_ohm_m2": 112, "resistivity_times_mean_free_path_along_worst_axis_1e-16_ohm_m2": 173, "spin_polarisation_of_current_percent": 82}, "structure": {"cell": {"a": 13.662, "b": 9.96, "c": 8.025, "beta": 108.08}, "sites": [["Ba", "4i", 0.143, 0, 0.7554], ["Ba", "4i", 0.4351, 0, 0.2624], ["Ba", "8j", 0.1471, 0.2069, 0.2574], ["Pt", "2a", 0, 0, 0], ["P", "4i", 0.3075, 0, 0.534]], "relaxed_in": "r²SCAN", "starting_structure": "a calculated one from the Alexandria database"}, "ground_state": {"method": "r²SCAN", "program": "dft", "energy_above_hull_meV_per_atom": 69, "magnetic_order": "ferromagnetic"}, "notes_on_the_results": {"notes": ["The plasma frequency is 0.96 eV along b, 0.77 at 16° from [10−1] and 0.68 at 14° from [101], with a root mean square of 0.81.", "The resistivity times λ is 112 × 10⁻¹⁶ Ω m² along b, 140 at 15° from [10−1] and 173 at 16° from [101], with a harmonic mean of 137.", "The mean plasma frequency is 0.77 eV for the majority spin and 0.24 eV for the minority spin, which add in squares. In these sums the two spins have 0.34 and 0.08 states per eV and atom, with root-mean-square velocities of 1.77 and 1.17 × 10⁵ m/s. With one relaxation time, the current's spin polarisation is 82%, in favour of the majority spin.", "The remaining notes are on the crystal's structure and ground state.", "A distortion to a lower symmetry shifts atoms by up to 0.05 Å, which is averaged out in the structure that is given."]}, "run_times": {"this_property": ["r²SCAN single point with band energies, 7 runs (11 atoms, 175 k-points, spin-polarised): from 79 s (bands at 46 k-points) to 7.6 min (bands at 868 k-points) on 16 vCPUs, summing to 21 min.", "BoltzTraP2, band interpolation and Boltzmann transport, 4 runs (11 atoms, 12 bands): from 2 s (46 irreducible k-points) to 7 s (868 irreducible k-points) on 4 vCPUs (AMD EPYC), summing to 15 s.", "Together these used 5.5 vCPU-hours."]}}